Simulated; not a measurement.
{"material": "amorphous SiO₂/largely crystalline HfO₂ with an oxide layer of 75% Ge and 25% Ce", "family": "dipole layers between amorphous silica and largely crystalline hafnia", "design": {"dopant": "Ge", "codopant": "Ce", "share": 25}, "added_cations_1e14_per_cm2": {"Ce": 1.81, "Ge": 5.44}, "method": "Learned potentials made this structure. NEP89 quenched the two films, and PET-MAD relaxed them, and then, with every mass set to 25 u, melted the middle of the stack at 5000 K, held it at 3200 K for 4.5 ps, cooled it to 1400 K in 9 ps and then to 100 K, and relaxed it. r²SCAN at 500 eV (PAW, Γ point, dipole correction) then relaxed it for up to 12 steps, towards 0.12 eV/Å. Atoms tagged 0 stayed where the potentials put them, and those tagged 2 moved as one body. The undoped stacks' and crystalline oxides' values were calculated beforehand in the DFT code, with the same PAW files. A threshold shift is the vacuum step of a blank, which is the same stack with a layer of HfO₂, less this stack's.", "check_against_measurements": "This method missed its check: for six elements, differences between mean shifts were 0.32 V off, where 0.25 was allowed and predicting no change gives 0.44. That supports a large change's direction, and not its size. The other quantities are unchecked. No measured shift was compared for Ce. No measured shift was compared for Ge.", "limits": "There is no silicon channel, gate metal or fixed charge, and the layer was put at the interface by hand. The potentials have no explicit long-range electrostatics. PET-MAD's energies favour large dipoles more than r²SCAN's do, so it probably exaggerates differences between layers. The slab's free faces can set its gap. The melt's height is fixed by an assumed volume for each oxide, which the added thickness mostly repeats.", "note": "This is one small glass. Its step scatters from glass to glass by 0.6 to 1.2 V, depending on the layer, so only the mean of many is a prediction. A state's shares are as the DFT code divides it among the atoms, and another division would give other shares.", "zero_of_the_shifts": "The blank only adds HfO₂ to HfO₂, which should shift nothing, yet its vacuum step lies 0.26 ± 0.05 V from that of the stack with no layer, for an unknown cause. So the zero of these shifts is unsure by about that much, and those from the blank were mostly more negative than the measured ones.", "threshold_shift_of_all_cells_V": {"mean": -0.281, "standard_error": 0.07, "cells": 121, "mean_from_the_stack_with_no_layer": -0.006}, "r2SCAN": {"vacuum_step_hafnia_less_silica_eV": -0.288, "slab_gap_eV": 0.962, "highest_filled_state_shares": {"O": 0.96, "Si": 0.0, "Hf": 0.04, "Ge": 0.0, "Ce": 0.0}, "lowest_empty_state_shares": {"O": 0.04, "Si": 0.0, "Hf": 0.0, "Ge": 0.0, "Ce": 0.96}, "threshold_shift_V": -1.256, "largest_force_left_eV_per_angstrom": 0.339, "dopants": {"Ce": {"effective_coordination_number": 4.84, "oxygen_bond_angstrom": 2.192, "share_of_its_oxygens_on_Si": 0.27, "share_of_its_oxygens_on_Hf": 0.64}, "Ge": {"effective_coordination_number": 4.09, "oxygen_bond_angstrom": 1.759, "share_of_its_oxygens_on_Si": 0.36, "share_of_its_oxygens_on_Hf": 0.5}}, "Si_O_Si_bridges": 43, "oxygens_on_one_Si": 10, "O_O_bonds": 0}, "structure_from_the_learned_potentials": {"cell_angstrom": [10.5, 10.5, 29.0], "elements": "O Si Si Si O O O Si O O O O O O O Si O O Si Si O O Si O O Si O O Si O Si O Si O Si O O O Si O O O O O Si Si O O O Si O O O O Si O O Si O O O O O Si O Si O Si Si Si O O O O O Hf O Hf O O Hf Hf Hf Hf Hf O O O Hf O O O O Hf O Hf O O O O O O O O O O O O O Hf O Hf Hf O Hf Hf O O O O Hf Hf O O O Hf O O Hf O Hf Hf Hf O O O Hf O O O O Hf O O O O Ge O O Ge Ce O Ge O O Ce O Ge O Ge O Ge O O O O O O", "tags": "111010100110101011000100100011101000011111101111011010101000010100111010111121111111212121222221221212221222122122211111211122211122221122122121111111111111111111111111", "positions_angstrom": [[1.928, 9.287, 12.27], [7.297, 9.612, 10.253], [2.715, 9.244, 10.824], [6.634, 8.382, 7.381], [4.18, 5.833, 15.397], [3.826, 2.789, 8.695], [6.161, 10.447, 11.057], [9.465, 2.589, 8.148], [0.504, 2.255, 7.684], [2.823, 8.079, 14.442], [1.698, 8.731, 9.646], [0.215, 10.23, 7.642], [5.595, 6.263, 10.85], [9.564, 5.928, 5.961], [4.126, 0.881, 12.817], [0.152, 10.073, 6.006], [1.079, 4.735, 11.901], [8.142, 6.148, 10.239], [8.408, 1.641, 5.712], [4.251, 2.934, 7.156], [5.741, 6.997, 7.382], [1.702, 1.992, 13.7], [5.97, 5.375, 7.303], [7.142, 5.053, 6.24], [5.226, 7.479, 13.163], [5.689, 0.572, 5.974], [8.088, 7.968, 6.837], [10.138, 7.206, 8.271], [9.755, 0.989, 10.45], [3.128, 6.311, 12.116], [6.752, 5.318, 10.238], [8.391, 1.663, 7.346], [3.728, 3.034, 10.266], [6.766, 9.087, 8.823], [2.854, 0.858, 6.019], [1.548, 0.157, 5.347], [4.211, 0.313, 5.304], [0.795, 0.794, 9.864], [0.622, 7.487, 9.552], [4.033, 8.294, 10.877], [5.056, 2.26, 10.789], [6.196, 4.722, 14.004], [3.456, 4.605, 10.349], [4.683, 4.481, 6.856], [8.702, 7.219, 11.309], [1.574, 8.87, 13.82], [7.673, 8.458, 11.33], [9.301, 2.391, 9.745], [3.076, 2.492, 6.094], [9.365, 7.149, 14.25], [1.551, 6.19, 9.806], [6.43, 4.784, 8.739], [10.15, 7.712, 10.827], [9.149, 4.119, 7.752], [4.535, 7.054, 11.756], [2.651, 0.53, 7.629], [3.513, 0.117, 10.448], [9.586, 7.378, 6.738], [9.504, 0.503, 5.313], [8.792, 3.213, 5.313], [6.974, 1.133, 5.123], [2.642, 2.5, 11.389], [6.045, 9.573, 6.468], [3.131, 2.178, 12.927], [5.433, 1.809, 7.01], [8.686, 4.574, 6.258], [8.672, 10.399, 9.925], [4.783, 0.737, 11.298], [2.253, 5.436, 11.053], [1.196, 0.878, 8.263], [6.952, 4.067, 11.213], [10.424, 8.464, 5.841], [8.35, 9.957, 19.806], [0.161, 8.046, 13.869], [8.54, 4.708, 19.805], [8.53, 8.366, 18.564], [10.198, 1.22, 22.062], [3.16, 5.592, 19.816], [5.382, 8.373, 15.831], [8.419, 1.96, 20.254], [4.928, 3.174, 18.347], [1.476, 8.283, 18.434], [10.243, 0.444, 19.791], [6.71, 0.714, 19.922], [6.698, 4.999, 23.45], [5.0, 1.92, 20.272], [4.949, 8.951, 23.815], [10.183, 1.826, 18.333], [4.949, 7.583, 22.344], [3.359, 1.739, 18.375], [3.193, 3.749, 21.865], [6.697, 6.467, 22.056], [10.201, 3.748, 21.868], [10.197, 4.998, 23.453], [3.195, 1.22, 22.059], [10.212, 5.788, 19.96], [4.945, 3.702, 23.815], [1.45, 8.948, 23.816], [4.969, 4.672, 19.892], [10.196, 6.468, 22.06], [6.656, 1.778, 18.238], [1.45, 3.701, 23.827], [1.447, 0.891, 23.877], [8.447, 0.894, 23.876], [5.184, 9.887, 19.579], [8.444, 6.146, 23.874], [6.704, 3.747, 21.867], [4.948, 0.892, 23.869], [8.4, 7.217, 20.303], [4.948, 2.333, 22.344], [6.705, 8.996, 21.861], [1.585, 2.934, 18.369], [1.447, 7.583, 22.342], [1.446, 6.144, 23.874], [8.448, 7.585, 22.342], [4.872, 8.202, 18.471], [8.19, 7.756, 15.153], [1.474, 1.91, 20.184], [10.275, 9.465, 18.233], [9.865, 1.765, 14.97], [10.198, 10.245, 23.448], [3.269, 0.384, 19.772], [3.322, 6.931, 18.35], [4.981, 7.205, 20.245], [3.199, 6.468, 22.06], [6.7, 10.248, 23.446], [10.2, 8.997, 21.861], [1.681, 2.021, 16.54], [6.71, 5.761, 19.781], [1.311, 10.082, 14.862], [1.447, 2.336, 22.351], [8.45, 2.337, 22.349], [3.197, 10.244, 23.446], [8.453, 3.702, 23.826], [1.326, 4.628, 19.822], [1.439, 7.181, 20.192], [3.196, 4.997, 23.451], [6.701, 1.219, 22.057], [6.695, 4.401, 18.151], [4.949, 6.145, 23.877], [8.451, 8.951, 23.818], [8.441, 1.241, 13.621], [3.197, 8.996, 21.86], [1.484, 9.929, 19.953], [8.81, 6.588, 12.811], [7.475, 10.248, 14.464], [6.997, 3.673, 12.885], [6.704, 7.182, 18.328], [9.631, 0.984, 12.054], [1.033, 1.24, 15.212], [0.288, 4.022, 13.702], [1.528, 4.66, 15.221], [0.629, 5.659, 16.398], [0.058, 4.403, 17.52], [9.971, 6.913, 18.354], [8.43, 3.138, 18.242], [1.313, 7.206, 16.665], [4.388, 7.404, 14.698], [8.702, 3.456, 13.342], [7.073, 9.029, 15.613], [7.38, 9.46, 17.246], [4.745, 4.232, 14.926], [6.67, 1.99, 13.133], [4.964, 3.236, 16.289], [9.814, 5.819, 15.094], [3.167, 9.426, 18.189], [3.158, 4.251, 18.22], [3.825, 3.467, 13.611]]}, "structure_after_r2SCAN": {"cell_angstrom": [10.5, 10.5, 29.0], "elements": "O Si Si Si O O O Si O O O O O O O Si O O Si Si O O Si O O Si O O Si O Si O Si O Si O O O Si O O O O O Si Si O O O Si O O O O Si O O Si O O O O O Si O Si O Si Si Si O O O O O Hf O Hf O O Hf Hf Hf Hf Hf O O O Hf O O O O Hf O Hf O O O O O O O O O O O O O Hf O Hf Hf O Hf Hf O O O O Hf Hf O O O Hf O O Hf O Hf Hf Hf O O O Hf O O O O Hf O O O O Ge O O Ge Ce O Ge O O Ce O Ge O Ge O Ge O O O O O O", "tags": "111010100110101011000100100011101000011111101111011010101000010100111010111121111111212121222221221212221222122122211111211122211122221122122121111111111111111111111111", "positions_angstrom": [[2.158, 9.121, 12.181], [7.373, 9.57, 10.23], [2.864, 9.142, 10.701], [6.634, 8.382, 7.381], [4.284, 5.7, 15.118], [3.826, 2.789, 8.695], [6.278, 10.424, 11.05], [9.465, 2.589, 8.148], [0.504, 2.255, 7.684], [3.176, 8.321, 14.502], [1.75, 8.73, 9.57], [0.215, 10.23, 7.642], [5.727, 6.104, 10.891], [9.564, 5.928, 5.961], [4.241, 0.8, 12.746], [0.152, 10.073, 6.006], [1.132, 4.76, 11.787], [8.266, 6.064, 10.284], [8.408, 1.641, 5.712], [4.251, 2.934, 7.156], [5.741, 6.997, 7.382], [1.757, 1.758, 13.511], [5.97, 5.375, 7.303], [7.142, 5.053, 6.24], [5.336, 7.541, 13.014], [5.689, 0.572, 5.974], [8.088, 7.968, 6.837], [10.138, 7.206, 8.271], [9.808, 0.953, 10.435], [3.219, 6.32, 12.08], [6.886, 5.216, 10.228], [8.391, 1.663, 7.346], [3.794, 3.018, 10.259], [6.766, 9.087, 8.823], [2.854, 0.858, 6.019], [1.548, 0.157, 5.347], [4.211, 0.313, 5.304], [0.844, 0.779, 9.862], [0.676, 7.481, 9.516], [4.15, 8.138, 10.629], [5.128, 2.229, 10.745], [6.274, 4.698, 13.647], [3.533, 4.589, 10.355], [4.683, 4.481, 6.856], [8.794, 7.181, 11.324], [1.809, 8.703, 13.728], [7.738, 8.394, 11.276], [9.329, 2.354, 9.744], [3.076, 2.492, 6.094], [9.715, 6.97, 14.237], [1.655, 6.212, 9.735], [6.43, 4.784, 8.739], [10.241, 7.675, 10.826], [9.149, 4.119, 7.752], [4.65, 7.002, 11.652], [2.651, 0.53, 7.629], [3.651, 0.028, 10.374], [9.586, 7.378, 6.738], [9.504, 0.503, 5.313], [8.792, 3.213, 5.313], [6.974, 1.133, 5.123], [2.701, 2.426, 11.32], [6.045, 9.573, 6.468], [3.209, 2.057, 12.844], [5.433, 1.809, 7.01], [8.686, 4.574, 6.258], [8.756, 10.34, 9.907], [4.888, 0.69, 11.234], [2.335, 5.463, 11.0], [1.196, 0.878, 8.263], [7.182, 3.88, 11.061], [10.424, 8.464, 5.841], [9.044, 9.409, 19.386], [0.63, 7.581, 13.747], [9.21, 4.137, 19.451], [9.155, 7.832, 18.1], [10.918, 0.615, 21.575], [3.886, 5.154, 19.344], [5.824, 8.005, 15.678], [9.119, 1.394, 19.74], [5.625, 2.732, 17.896], [2.328, 7.902, 18.016], [10.916, -0.129, 19.348], [7.402, 0.174, 19.365], [7.418, 4.394, 22.964], [5.73, 1.424, 19.772], [5.67, 8.346, 23.328], [10.903, 1.23, 17.868], [5.67, 6.978, 21.858], [4.056, 1.321, 17.918], [3.914, 3.144, 21.378], [7.418, 5.862, 21.569], [10.922, 3.143, 21.381], [10.918, 4.392, 22.966], [3.916, 0.614, 21.572], [10.907, 5.174, 19.45], [5.666, 3.097, 23.328], [2.171, 8.343, 23.33], [5.673, 4.16, 19.423], [10.917, 5.862, 21.573], [7.314, 1.312, 17.709], [2.17, 3.096, 23.34], [2.168, 0.285, 23.39], [9.168, 0.289, 23.389], [5.816, 9.389, 19.364], [9.165, 5.541, 23.387], [7.425, 3.141, 21.38], [5.669, 0.287, 23.382], [9.182, 6.689, 19.785], [5.669, 1.728, 21.857], [7.426, 8.391, 21.374], [2.294, 2.489, 18.023], [2.168, 6.977, 21.855], [2.167, 5.539, 23.387], [9.169, 6.98, 21.856], [5.647, 7.816, 18.097], [8.845, 7.78, 15.349], [2.189, 1.388, 19.74], [10.938, 8.839, 17.835], [10.05, 1.697, 15.03], [10.918, 9.64, 22.961], [3.986, -0.036, 19.337], [4.055, 6.569, 17.929], [5.719, 6.648, 19.783], [3.92, 5.863, 21.573], [7.421, 9.643, 22.96], [10.92, 8.392, 21.374], [2.324, 1.663, 16.135], [7.422, 5.222, 19.313], [1.088, 9.871, 14.592], [2.168, 1.73, 21.864], [9.17, 1.732, 21.862], [3.918, 9.639, 22.959], [9.174, 3.097, 23.339], [2.101, 4.125, 19.524], [2.053, 6.662, 19.64], [3.917, 4.392, 22.964], [7.422, 0.614, 21.57], [7.433, 3.904, 17.688], [5.67, 5.54, 23.39], [9.172, 8.346, 23.331], [8.597, 1.164, 13.644], [3.918, 8.391, 21.373], [2.214, 9.441, 19.493], [8.886, 6.654, 12.868], [7.72, 10.083, 14.44], [7.19, 3.544, 12.749], [7.394, 6.645, 17.865], [9.718, 0.939, 12.044], [1.203, 1.026, 15.078], [0.498, 3.842, 13.559], [1.678, 4.352, 15.078], [0.846, 5.413, 16.338], [0.688, 3.924, 17.426], [10.335, 6.164, 17.689], [9.15, 2.606, 17.81], [1.9, 6.789, 16.368], [4.587, 7.313, 14.575], [8.849, 3.357, 13.358], [7.421, 8.829, 15.557], [7.544, 9.1, 17.273], [4.942, 4.126, 14.684], [6.846, 1.871, 13.075], [5.515, 3.034, 15.853], [10.027, 5.559, 14.991], [3.96, 9.064, 17.729], [3.828, 3.833, 17.779], [3.853, 3.377, 13.497]]}, "run_times": ["melt and quench of 2 cells with the learned potential PET-MAD, 64 runs (168 atoms): 2,099 to 6,248 s each on 4 vCPUs (AMD EPYC, Intel Xeon).", "r²SCAN relaxation, 127 runs (168 atoms): 336 to 10,335 s each on 16 vCPUs (AMD EPYC, Intel Xeon).", "HSE06 single point, 4 runs (168 atoms): 605 to 1,280 s each on 16 vCPUs (AMD EPYC, Intel Xeon)."]}